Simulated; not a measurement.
{"formula": "ScAlO3", "space_group": "R-3", "property": "Seebeck coefficient against doping and temperature", "of": {"carriers": "holes"}, "method": {"name": "Boltzmann equation at a constant relaxation time, on r²SCAN's bands with spin–orbit coupling", "program": "The DFT code and BoltzTraP2 26.3.1", "known_error": "In our only tests with gaps over 1 eV in r²SCAN, on three oxides and TiCoSb, whose gaps reach 2.2 eV, it fell short of all 14 measured coefficients, typically by a third."}, "notes": ["BoltzTraP2 interpolated the bands from 336 k-points that symmetry leaves distinct, and misses further points near the edges by about 2 meV.", "Each mass is that of one parabolic band with as many holes and the same conductivity or Seebeck coefficient.", "The values without an axis are for grains of all orientations side by side.", "While one sign of carrier conducts, the coefficient depends on how the relaxation time changes with energy, and not on its length. The second set of values has scattering in proportion to the density of states, which in doped crystals missed measurements by more, nearly always falling short, and sometimes had the wrong sign.", "Doping only moves the Fermi level in the static crystal's bands, which is crude at 10²¹ per cm³. Phonon drag and polarons are left out, and whether the crystal can be so doped or so heated isn't calculated.", "The remaining notes are on the crystal's structure and ground state.", "The gap in r²SCAN is typically 20 to 30% too narrow, by our tests."], "caution": "Some of these results are doubtful; see the notes after them.", "structure": {"cell": {"a": 5.031, "c": 13.729}, "sites": [["Sc", "6c", 0, 0, 0.1382], ["Al", "6c", 0, 0, 0.347], ["O", "18f", 0.0189, 0.3776, 0.9221]], "relaxed_in": "r²SCAN", "starting_structure": "a calculated one from the Open Quantum Materials Database"}, "values": {"net_doping_per_cm3": [1e+18, 1e+19, 1e+20, 1e+21], "seebeck_coefficient_microvolt_per_K": {"300 K": [809, 610, 413, 219], "600 K": [878, 679, 481, 284], "900 K": [912, 714, 516, 318]}, "seebeck_coefficient_with_scattering_by_density_of_states_microvolt_per_K": {"300 K": [754, 556, 359, 176], "600 K": [858, 660, 462, 268], "900 K": [908, 710, 512, 316]}, "seebeck_coefficient_by_axis_microvolt_per_K": {"a": {"300 K": [807, 608, 410, 216], "600 K": [877, 679, 481, 284], "900 K": [913, 715, 516, 318]}, "c": {"300 K": [812, 614, 416, 222], "600 K": [878, 680, 481, 284], "900 K": [911, 713, 515, 317]}}, "conductivity_over_relaxation_time_1e18_per_ohm_m_s": {"300 K": [0.0072, 0.072, 0.72, 6.7], "600 K": [0.0052, 0.052, 0.51, 5.0], "900 K": [0.0043, 0.043, 0.43, 4.2]}, "conductivity_over_relaxation_time_by_axis_1e18_per_ohm_m_s": {"a": {"300 K": [0.0067, 0.067, 0.66, 6.2], "600 K": [0.0047, 0.047, 0.47, 4.6], "900 K": [0.0039, 0.039, 0.39, 3.9]}, "c": {"300 K": [0.0083, 0.083, 0.82, 7.7], "600 K": [0.006, 0.06, 0.6, 5.8], "900 K": [0.005, 0.05, 0.5, 4.9]}}, "fermi_level_below_the_valence_band_top_eV": {"300 K": [-0.18, -0.13, -0.07, 0.0], "600 K": [-0.43, -0.31, -0.19, -0.06], "900 K": [-0.68, -0.5, -0.32, -0.14]}, "conductivity_mass_in_electron_masses": {"300 K": [3.9, 3.9, 3.9, 4.2], "600 K": [5.5, 5.5, 5.5, 5.7], "900 K": [6.6, 6.6, 6.6, 6.7]}, "seebeck_mass_in_electron_masses": {"300 K": [11, 11, 11, 11], "600 K": [9.8, 9.8, 9.8, 9.6], "900 K": [8.5, 8.6, 8.5, 8.4]}, "highest_power_factor_over_relaxation_time_1e10_W_per_m_K2_s": {"300 K": 32, "600 K": 40, "900 K": 42}, "doping_at_that_power_factor_per_cm3": {"300 K": 1e+21, "600 K": 1e+21, "900 K": 1e+21}, "seebeck_coefficient_at_that_power_factor_microvolt_per_K": {"300 K": 219, "600 K": 284, "900 K": 318}, "gap_of_these_bands_eV": 5.03}, "ground_state": {"method": "r²SCAN", "program": "dft", "energy_above_hull_meV_per_atom": 70, "magnetic_order": "none"}, "notes_on_the_results": {"notes": ["The bands have a gap of 5.03 eV, against a gap of 5.04 eV without spin–orbit coupling.", "Within 0.3 eV of their top, the valence bands have maxima at a point near k = (0.48, −0.15, 0.25) (6 valleys), at Γ (one valley, 0.04 eV lower), at Γ (one valley, 0.12 eV lower), at a point near k = (0.17, 0.39, 0.03) (6 valleys, 0.12 eV lower) and further off at other points. Here k is in the reciprocal axes of the conventional cell. Valleys with a barrier of under 15 meV between them count as one.", "The highest power factor is sought among the dopings of 10¹⁷ to 10²¹ per cm³ that give the coefficient the carriers' own sign, and leave the Fermi level within 0.5 eV of the gap. At 300, 600 and 900 K it is still rising at one of those limits.", "The remaining notes are on the crystal's structure and ground state.", "Another structure of this formula, a measured one (COD 1544886) in space group Pnma, lies 55 meV per atom below the crystal."]}, "run_times": {"this_property": ["r²SCAN+SOC single point with band energies, 2 runs (10 atoms, 98 k-points): 8 s (bands at 74 k-points) and 18 s (bands at 302 k-points) on 16 vCPUs (Intel Xeon).", "BoltzTraP2, band interpolation and Boltzmann transport (10 atoms, 10 bands, 336 irreducible k-points): 9 s on 4 vCPUs (AMD EPYC).", "BoltzTraP2, band interpolation and search for valleys (10 atoms, 10 bands, 336 irreducible k-points): 4 s on 4 vCPUs (AMD EPYC).", "Together these used 7.8 vCPU-minutes."]}}